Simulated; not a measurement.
{"formula": "Ag2CdSnSe3S", "space_group": "Cm", "property": "point defect", "of": {"defect": "Cd vacancy"}, "method": {"name": "HSE06 supercell at one k-point, with the atoms held where r²SCAN+rVV10 left them after a search in PBEsol, and corrected for its size", "program": "VASP 6.6.1, with our DFT code for the band gap and the permittivities, our DFT code for the step to the valence-band top, and pydefect 0.10.1 for the correction", "known_error": "This sort of defect wasn't checked systematically, but donors' levels deeper than 0.1 eV were 0.3 eV from measured ones on average, and anion vacancies' 0.5 eV. Any check of this hybrid's levels against measurement, here or in the notes, used r²SCAN's step from the supercell's highest filled level to the valence-band top. None was repeated with the hybrid's own step, which is used here. That step is calculated in our DFT code, and is taken to be the same in VASP."}, "notes": ["Only the nearest neighbours are listed, so longer bonds may be left out.", "The remaining notes are on the crystal's structure and ground state.", "r²SCAN+rVV10 puts Cu's and Ag's filled d levels too high, so such a compound's gap is typically 0.6 to 1.1 eV too narrow, and can close."], "caution": "Some of these results are doubtful; see the notes after them.", "structure": {"cell": {"a": 8.29, "b": 8.4, "c": 7.368, "beta": 123.9}, "sites": [["Ag", "4b", 0, 0.2329, 0], ["Cd", "2a", 0.4971, 0, 0.4806], ["Sn", "2a", 1.0028, 0, 0.4867], ["Se", "2a", 0.6324, 0, 0.2278], ["Se", "4b", 0.1202, 0.2434, 0.7351], ["S", "2a", 0.1245, 0, 0.253]], "relaxed_in": "r²SCAN+rVV10", "starting_structure": "a calculated one from the Open Quantum Materials Database"}, "values": {"host_band_gap_eV": 0.82, "stable_charges": [0, -2], "transition_levels": [{"charges": "0/-2", "above_valence_band_eV": null, "below_conduction_band_eV": null}]}, "ground_state": {"method": "r²SCAN+rVV10", "program": "our DFT code", "energy_above_hull_meV_per_atom": 18, "magnetic_order": "none"}, "notes_on_the_results": {"notes": ["Charges from +2 to −2 were calculated, in a supercell of 48 atoms whose images lie 11.2 Å apart. There, at one mean-value k-point, away from Γ, VASP relaxed 22 defect structures with PBEsol, and then, with r²SCAN+rVV10, the best at each charge that the defect held. A relaxation stops, often at its first step in the second functional, once it is predicted to gain under 4 meV more in the first or 8 meV in the second, and that gain is counted. One that runs out of steps may have up to 50 meV left. The size correction (after Kumagai and Oba) uses a static permittivity of 9.9 to 11.5 by axis, from our DFT code's perturbation theory with r²SCAN. That functional gives this crystal a direct gap of only 0.28 eV, so the permittivity is a rough one, from a coarse k-mesh that avoids the points of high symmetry.", "VASP then ran HSE06 on two of the defect's structures and on the perfect cell, with the atoms held. Those are the states that were stable in r²SCAN or might become so, and the hybrid hasn't tested any other charge. The valence-band top is the perfect cell's highest level, moved by HSE06's own step from its k-point to the true top, and the gap of 0.8 eV is HSE06's by our DFT code. These values leave out spin–orbit coupling, which narrows the ground state's gap by 0.03 eV. The step from the perfect cell's highest filled level to the valence-band top is 0.21 eV, by two HSE06 runs in our DFT code on r²SCAN+rVV10's structures: the perfect supercell at its one k-point, and the crystal's own cell on a k-mesh. Having only one k-point shifts that level, usually downwards through the exact exchange, and counting the step from it cancels that error.", "As the Fermi level rises through the gap, the defect's charge goes from 0 to −2. No positive state was found to be stable in the gap.", "At a charge of −2, its nearest S (at first 2.56 Å away) moves about 0.15 Å inwards, and its 3 nearest Se (at first 2.66 Å away) move about 0.3 Å inwards. At a charge of 0, one Se atom nearby moves 1.0 Å towards the site, and then has 1 Se at 2.39 Å, 1 Sn at 2.69 Å and 1 Ag at 2.71 Å, while one other Se atom moves 0.9 Å towards the site.", "At a charge of +2 at least one starting structure didn't settle, or rearranged the whole cell, and is left out. At a charge of 0 or above, the vacancy's holes can bond the anions around it in many ways. So further starting structures brought those anions together, or moved one towards the empty site. The most promising new structures, if any, were also relaxed in r²SCAN+rVV10, and count where it finds them clearly lower. A still lower one isn't ruled out.", "Separate calculations, on this crystal or similar ones, suggest that, at a charge of −2, the vacancy may have a lower structure than this search found, in which an atom of another element has left its own site for the empty one. So the values that this is estimated to change most aren't given, and others may be off by some tenths of an eV. The other values and notes are for the structures that were found, which may persist behind a barrier that wasn't calculated."]}, "run_times": {"this_property": ["Our DFT code, r²SCAN single point, 2 runs (8 atoms): 12 s (45 k-points) and 30 s (180 k-points) on 4 vCPUs (AMD EPYC).", "Our DFT code, r²SCAN single point with band energies (8 atoms, 120 k-points, bands at 172 k-points): 19 s on 16 vCPUs (AMD EPYC).", "Our DFT code, r²SCAN single point with band energies, 2 runs (8 atoms): 17 s (100 k-points, bands at 4 k-points) and 21 s (120 k-points, bands at 5 k-points) on 4 vCPUs (AMD EPYC).", "Our DFT code, HSE06 single point with band energies, 2 runs (8 atoms, 75 k-points): 1.8 min (bands at 1 k-point) and 2.6 min (bands at 5 k-points) on 16 vCPUs.", "Our DFT code, HSE06 single point (8 atoms, 75 k-points): 2.3 min on 16 vCPUs (Intel Xeon).", "Our DFT code, r²SCAN DFPT permittivity and Born charges with their ground state (8 atoms, 45 k-points): 2.2 min on 16 vCPUs (AMD EPYC).", "Our DFT code, r²SCAN DFPT Γ-point phonons with their ground state (8 atoms, 45 k-points): 7.6 min on 16 vCPUs (AMD EPYC).", "pydefect, finite-size charge corrections, 15 runs: 2 to 3 s each on 4 vCPUs, summing to 31 s.", "Our DFT code, HSE06 single point of the perfect supercell for the step to the valence-band top (48 atoms, 1 k-point): 33 s on 16 vCPUs (Intel Xeon).", "Our DFT code, HSE06 single point with band edges for the step to the valence-band top (8 atoms, 100 k-points): 34 s on 16 vCPUs (Intel Xeon).", "Its runs, timed or not, include those on the perfect crystal, and the semilocal search for the defect's structures."]}}